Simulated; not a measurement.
{"formula": "Li2RuTeO6", "space_group": "Pnn2", "property": "magnetic ordering temperature, exchange couplings and magnons", "method": {"name": "r²SCAN linear response, with a classical Monte Carlo", "program": "The DFT code and UppASD 6.0.2", "known_error": "On insulators it came within a fifth of the measured ordering temperature for 10 of 16 in our first test, but within a quarter for only 3 of 11 in a second, where it gave 0.5 to 5 times the measured one."}, "notes": ["These values belong to the calculated collinear order, which may well not be the real one, and another order would have others.", "The spins are turned slightly, with all the electrons free to relax, and the energy is mapped on E = −Σ J e·e over pairs of unit vectors, so a positive J favours parallel spins.", "The response is on a k-mesh of 72 points, with 412 empty bands and a smearing of 0.05 eV.", "Moments on 4d and 5d elements, here Ru, often shrink when they're turned far, which this model leaves out. Of the insulators on which we first tested this response against measurement, only one had such spins.", "The Curie–Weiss temperature is much rougher than an ordering temperature, and can have the wrong sign where couplings compete.", "A coupling's neighbours are the number of such pairs that an atom of its first site has, on average.", "With the same couplings, quantum spins S would have mean-field and Curie–Weiss temperatures (S + 1)/S times as large as these classical ones.", "An element's sites are numbered as they come in the structure.", "The values leave out spin–orbit coupling.", "The remaining notes are on the crystal's structure and ground state.", "The magnetic orders were compared without spin–orbit coupling, which is strong on Ru, and can change which is lowest.", "r²SCAN can choose the wrong magnetic order, or give one to a crystal that really has none."], "caution": "Some of these results are doubtful; see the notes after them.", "values": {"curie_temperature_K": 49, "mean_field_temperature_K": 90, "curie_weiss_temperature_K": 90, "model_keeps_the_order": true, "magnon_bandwidth_meV": 42, "spin_wave_stiffness_meV_Å2": 49, "exchange_stiffness_pJ_per_m": 0.38, "mean_spins_with_what_they_induce_μB": {"Ru": 1.99}, "chief_couplings": [{"pair": "Ru–Ru", "distance_Å": 4.84, "neighbours": 2, "J_meV": -0.23}, {"pair": "Ru–Ru", "distance_Å": 5.17, "neighbours": 2, "J_meV": 9.0}, {"pair": "Ru–Ru", "distance_Å": 5.48, "neighbours": 8, "J_meV": {"from": 0.6, "to": 0.9}}, {"pair": "Ru–Ru", "distance_Å": 7.08, "neighbours": 2, "J_meV": -0.19}, {"pair": "Ru–Ru", "distance_Å": 7.08, "neighbours": 2, "J_meV": 0.05}]}, "structure": {"cell": {"a": 4.838, "b": 5.17, "c": 8.36}, "sites": [["Li", "2a", 0, 0, 0], ["Li", "2b", 0, 0.5, 0.3937], ["Ru", "2a", 0, 0, 0.6018], ["Te", "2b", 0, 0.5, 0.7886], ["O", "4c", 0.204, 0.3337, 0.6131], ["O", "4c", 0.2062, 0.8232, 0.7758], ["O", "4c", 0.2458, 0.3386, 0.9423]], "relaxed_in": "r²SCAN", "starting_structure": "a calculated one from the Open Quantum Materials Database"}, "ground_state": {"method": "r²SCAN", "program": "dft", "energy_above_hull_meV_per_atom": 19, "magnetic_order": "ferromagnetic", "kind_of_order_is_decided_in_this_method": false}, "notes_on_the_results": {"notes": ["In this calculation it is an insulator, with a gap of 0.32 eV. That is judged on a k-mesh, between whose points so narrow a gap may close. The moments on O1 (0.13 μB) and O3 (0.10 μB) count as induced, and not as spins.", "All of one atom's couplings add up to: Ru +23.3 meV. The model fades them out between 7 and 14 Å, and each sum is of the faded ones, though the chief couplings are given whole.", "In the model this order is stable against every small turn, so no spiral, canting or other order lies lower.", "The magnons are from linear spin-wave theory without anisotropy. Their stiffness is the geometric mean of three principal values that run from 9.4 to 250 meV Å².", "The remaining notes are on the crystal's structure and ground state.", "The magnetic order is undecided, since an order that lay near or below parallel spins in rougher runs has no final run on this structure.", "A distortion to a lower symmetry strains the crystal by up to 0.8% and shifts atoms by up to 0.06 Å, which is averaged out in the structure that is given.", "Without a U, the gap in r²SCAN of a compound with moments on an open d shell can be several times too narrow."]}, "run_times": {"this_property": ["r²SCAN single point (40 atoms, 54 k-points, spin-polarised, light settings): 24 s on 16 vCPUs (Intel Xeon).", "r²SCAN single point with exchange couplings (40 atoms, 72 k-points, spin-polarised): 56 min on 16 vCPUs (Intel Xeon).", "UppASD, classical Heisenberg Monte Carlo temperature scan with the model's ground state and spin waves (4 spins and 220 couplings per cell, supercells of some thousands of spins): 22 s on 16 vCPUs (Intel Xeon).", "Together these used 15 vCPU-hours."]}}